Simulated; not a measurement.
{"material": "amorphous SiO₂/largely crystalline HfO₂ with an oxide layer of 75% Ag and 25% Mo", "family": "dipole layers between amorphous silica and largely crystalline hafnia", "design": {"dopant": "Mo", "codopant": "Ag", "share": 75}, "added_cations_1e14_per_cm2": {"Ag": 5.44, "Mo": 1.81}, "method": "Learned potentials made this structure. NEP89 quenched the two films, and PET-MAD relaxed them, and then, with every mass set to 25 u, melted the middle of the stack at 5000 K, held it at 3200 K for 4.5 ps, cooled it to 1400 K in 9 ps and then to 100 K, and relaxed it. r²SCAN at 500 eV (PAW, Γ point, dipole correction) then relaxed it for up to 12 steps, towards 0.12 eV/Å. Atoms tagged 0 stayed where the potentials put them, and those tagged 2 moved as one body. The undoped stacks' and crystalline oxides' values were calculated beforehand in the DFT code, with the same PAW files. A threshold shift is the vacuum step of a blank, which is the same stack with a layer of HfO₂, less this stack's.", "check_against_measurements": "This method missed its check: for six elements, differences between mean shifts were 0.32 V off, where 0.25 was allowed and predicting no change gives 0.44. That supports a large change's direction, and not its size. The other quantities are unchecked. No measured shift was compared for Ag. No measured shift was compared for Mo.", "limits": "There is no silicon channel, gate metal or fixed charge, and the layer was put at the interface by hand. The potentials have no explicit long-range electrostatics. PET-MAD's energies favour large dipoles more than r²SCAN's do, so it probably exaggerates differences between layers. The slab's free faces can set its gap. The melt's height is fixed by an assumed volume for each oxide, which the added thickness mostly repeats.", "note": "This is one small glass. Its step scatters from glass to glass by 0.6 to 1.2 V, depending on the layer, so only the mean of many is a prediction. A state's shares are as the DFT code divides it among the atoms, and another division would give other shares.", "zero_of_the_shifts": "The blank only adds HfO₂ to HfO₂, which should shift nothing, yet its vacuum step lies 0.26 ± 0.05 V from that of the stack with no layer, for an unknown cause. So the zero of these shifts is unsure by about that much, and those from the blank were mostly more negative than the measured ones.", "threshold_shift_of_all_cells_V": {"mean": -0.892, "standard_error": 0.084, "cells": 124, "mean_from_the_stack_with_no_layer": -0.617}, "r2SCAN": {"vacuum_step_hafnia_less_silica_eV": 0.554, "slab_gap_eV": 1.589, "highest_filled_state_shares": {"O": 0.37, "Si": 0.01, "Hf": 0.02, "Ag": 0.6, "Mo": 0.01}, "lowest_empty_state_shares": {"O": 0.37, "Si": 0.01, "Hf": 0.03, "Ag": 0.11, "Mo": 0.49}, "threshold_shift_V": -1.82, "largest_force_left_eV_per_angstrom": 0.31, "dopants": {"Ag": {"effective_coordination_number": 3.1, "oxygen_bond_angstrom": 2.317, "share_of_its_oxygens_on_Si": 0.56, "share_of_its_oxygens_on_Hf": 0.5}, "Mo": {"effective_coordination_number": 4.23, "oxygen_bond_angstrom": 1.809, "share_of_its_oxygens_on_Si": 0.22, "share_of_its_oxygens_on_Hf": 0.56}}, "Si_O_Si_bridges": 42, "oxygens_on_one_Si": 11, "O_O_bonds": 0}, "structure_from_the_learned_potentials": {"cell_angstrom": [10.5, 10.5, 29.0], "elements": "O O Si O O O O O O Si Si O Si Si Si O O O Si O O O Si O O O Si Si O O Si O O O Si O Si O O Si O O O O O Si O Si O Si Si O O Si Si Si O O O O O Si O O O O Si Si O O O O Hf O O Hf Hf O O Hf O O O Hf O O O O O O O O O Hf O O O Hf Hf O O Hf O Hf O O Hf O Hf O Hf O O O Hf O Hf Hf O O O O O Hf Hf O Hf Hf Hf Hf O O O O O O Hf O O O O Hf O O O Ag Mo Ag O O Ag Ag Ag O O O O Ag O Mo O", "tags": "01111011100000101111101111100001011011100010001001100011011011101101010121122121111122211211222211222111122221212111122222112112111111221122222211111111111111111", "positions_angstrom": [[4.499, 5.243, 8.0], [2.025, 2.489, 9.583], [0.435, 0.442, 16.462], [9.571, 8.592, 12.164], [4.457, 7.587, 11.867], [5.368, 9.921, 7.83], [9.914, 0.185, 15.243], [8.538, 1.479, 10.591], [0.106, 6.544, 9.79], [0.792, 3.009, 8.65], [7.914, 2.068, 6.376], [8.447, 5.785, 8.509], [2.76, 0.124, 5.636], [0.438, 2.083, 5.865], [9.338, 7.149, 8.882], [2.792, 8.955, 5.222], [1.5, 4.513, 11.007], [9.875, 8.027, 7.694], [1.253, 6.045, 10.753], [8.422, 8.1, 9.874], [6.49, 2.223, 12.069], [0.823, 3.657, 5.481], [5.812, 6.562, 11.653], [6.01, 1.053, 9.825], [7.279, 9.984, 11.482], [8.265, 4.004, 11.333], [2.613, 3.299, 10.889], [3.788, 9.513, 8.023], [1.086, 4.467, 7.932], [6.609, 2.054, 5.371], [2.963, 7.455, 6.053], [5.534, 6.262, 10.07], [4.731, 3.863, 5.746], [7.751, 3.593, 13.873], [4.228, 5.488, 9.542], [4.02, 1.155, 5.217], [7.143, 3.128, 15.341], [2.863, 6.593, 10.086], [7.116, 7.43, 12.004], [8.201, 5.135, 7.052], [9.337, 1.757, 5.623], [6.716, 5.608, 6.483], [10.363, 2.549, 12.197], [8.079, 3.522, 7.08], [2.84, 0.066, 7.255], [6.01, 0.874, 8.245], [3.925, 4.142, 10.326], [5.057, 2.26, 5.903], [9.622, 5.495, 6.282], [9.381, 2.829, 10.999], [7.08, 3.762, 12.413], [3.342, 8.028, 7.53], [1.396, 0.926, 5.175], [5.08, 5.308, 6.471], [3.337, 8.156, 10.79], [0.735, 8.312, 12.375], [7.493, 1.018, 7.566], [6.024, 5.068, 12.335], [1.005, 1.916, 16.252], [1.676, 6.366, 6.07], [5.752, 3.874, 15.469], [8.101, 8.573, 11.37], [9.982, 3.195, 9.526], [4.261, 6.503, 5.672], [3.748, 9.225, 9.658], [1.026, 6.713, 12.21], [0.707, 5.04, 6.419], [7.067, 1.053, 11.053], [0.707, 1.94, 7.448], [2.944, 2.503, 12.204], [5.08, 1.998, 7.516], [10.17, 6.984, 14.827], [8.929, 4.712, 22.286], [7.024, 7.738, 18.577], [3.036, 4.772, 17.924], [3.678, 2.126, 23.391], [7.178, 2.127, 23.393], [8.356, 3.142, 16.391], [5.427, 6.075, 23.766], [9.416, 8.829, 14.744], [1.806, 0.043, 20.096], [4.278, 7.422, 18.366], [1.243, 4.412, 15.96], [9.012, 3.794, 18.215], [0.174, 8.849, 22.01], [8.93, 3.27, 23.815], [3.677, 8.848, 22.007], [1.829, 4.945, 20.239], [5.591, 9.327, 16.175], [3.682, 6.127, 21.807], [5.421, 5.296, 20.154], [8.996, 10.237, 20.154], [7.172, 8.847, 22.008], [8.922, 9.961, 22.293], [7.176, 6.128, 21.807], [8.923, 0.827, 23.765], [9.056, 7.439, 19.882], [8.888, 8.892, 18.433], [5.425, 9.965, 22.296], [7.182, 3.598, 21.999], [1.927, 3.268, 23.809], [0.062, 1.183, 19.655], [1.629, 9.845, 16.487], [3.529, 5.888, 19.622], [9.016, 4.897, 20.161], [0.178, 6.129, 21.806], [5.43, 4.715, 22.284], [5.426, 0.83, 23.772], [0.174, 7.372, 23.396], [7.221, 10.306, 18.169], [3.676, 7.373, 23.396], [2.392, 7.212, 16.445], [8.922, 8.516, 23.82], [2.095, 7.404, 19.686], [7.084, 1.04, 19.733], [2.73, 2.226, 18.678], [7.327, 6.077, 19.675], [0.176, 2.125, 23.39], [1.926, 6.073, 23.762], [3.68, 3.597, 21.997], [1.926, 0.826, 23.763], [0.174, 0.878, 21.806], [0.367, 2.846, 18.554], [3.745, 0.875, 19.668], [7.172, 7.372, 23.397], [0.308, 7.878, 18.019], [0.672, 6.297, 16.339], [1.926, 9.96, 22.291], [5.563, 9.041, 18.282], [2.337, 8.489, 17.931], [3.749, 10.027, 18.16], [5.415, 2.004, 19.508], [10.194, 0.159, 17.922], [0.928, 9.132, 13.715], [3.684, 0.878, 21.808], [1.926, 8.516, 23.818], [0.257, 6.367, 19.686], [8.683, 8.563, 16.487], [7.173, 0.878, 21.809], [0.178, 3.598, 21.996], [5.423, 8.519, 23.825], [1.93, 4.712, 22.284], [8.926, 6.075, 23.764], [5.428, 3.272, 23.811], [7.324, 4.897, 18.14], [2.96, 9.985, 14.766], [6.202, 10.272, 14.816], [0.097, 3.22, 14.327], [3.453, 2.652, 16.169], [4.872, 10.356, 13.715], [10.235, 10.103, 7.815], [4.149, 3.074, 13.991], [5.073, 5.397, 16.906], [6.752, 1.451, 15.18], [10.259, 5.412, 17.943], [5.449, 9.968, 20.152], [1.957, 8.806, 11.351], [1.332, 0.96, 12.974], [8.632, 2.246, 19.501], [2.225, 3.225, 17.204], [7.511, 9.337, 14.053]]}, "structure_after_r2SCAN": {"cell_angstrom": [10.5, 10.5, 29.0], "elements": "O O Si O O O O O O Si Si O Si Si Si O O O Si O O O Si O O O Si Si O O Si O O O Si O Si O O Si O O O O O Si O Si O Si Si O O Si Si Si O O O O O Si O O O O Si Si O O O O Hf O O Hf Hf O O Hf O O O Hf O O O O O O O O O Hf O O O Hf Hf O O Hf O Hf O O Hf O Hf O Hf O O O Hf O Hf Hf O O O O O Hf Hf O Hf Hf Hf Hf O O O O O O Hf O O O O Hf O O O Ag Mo Ag O O Ag Ag Ag O O O O Ag O Mo O", "tags": "01111011100000101111101111100001011011100010001001100011011011101101010121122121111122211211222211222111122221212111122222112112111111221122222211111111111111111", "positions_angstrom": [[4.499, 5.243, 8.0], [1.998, 2.529, 9.611], [-0.008, 1.009, 16.44], [9.512, 8.72, 12.043], [4.423, 7.65, 11.861], [5.368, 9.921, 7.83], [9.725, 0.682, 15.052], [8.512, 1.531, 10.6], [0.06, 6.58, 9.825], [0.792, 3.009, 8.65], [7.914, 2.068, 6.376], [8.447, 5.785, 8.509], [2.76, 0.124, 5.636], [0.438, 2.083, 5.865], [9.319, 7.158, 8.891], [2.792, 8.955, 5.222], [1.467, 4.598, 11.05], [9.905, 8.01, 7.694], [1.192, 6.129, 10.833], [8.356, 8.13, 9.789], [6.459, 2.28, 12.046], [0.823, 3.657, 5.481], [5.767, 6.625, 11.635], [5.977, 1.145, 9.801], [7.203, 10.017, 11.328], [8.221, 4.057, 11.32], [2.555, 3.365, 10.917], [3.788, 9.513, 8.023], [1.086, 4.467, 7.932], [6.609, 2.054, 5.371], [2.963, 7.455, 6.053], [5.472, 6.329, 10.048], [4.731, 3.863, 5.746], [7.655, 3.685, 13.88], [4.177, 5.536, 9.54], [4.02, 1.155, 5.217], [7.04, 3.214, 15.351], [2.803, 6.655, 10.111], [7.092, 7.47, 11.931], [8.201, 5.135, 7.052], [9.337, 1.757, 5.623], [6.716, 5.608, 6.483], [10.362, 2.664, 12.151], [8.079, 3.522, 7.08], [2.84, 0.066, 7.255], [6.01, 0.874, 8.245], [3.861, 4.198, 10.323], [5.057, 2.26, 5.903], [9.622, 5.495, 6.282], [9.344, 2.892, 10.976], [7.027, 3.821, 12.402], [3.342, 8.028, 7.53], [1.396, 0.926, 5.175], [5.08, 5.308, 6.471], [3.28, 8.215, 10.816], [0.645, 8.454, 12.413], [7.493, 1.018, 7.566], [5.978, 5.13, 12.298], [0.491, 2.529, 16.338], [1.676, 6.366, 6.07], [5.546, 3.745, 15.424], [8.046, 8.628, 11.29], [9.955, 3.21, 9.486], [4.261, 6.503, 5.672], [3.694, 9.256, 9.648], [0.924, 6.83, 12.268], [0.707, 5.04, 6.419], [7.03, 1.112, 11.035], [0.707, 1.94, 7.448], [2.878, 2.536, 12.206], [5.08, 1.998, 7.516], [9.754, 7.433, 14.901], [8.405, 5.238, 22.263], [6.554, 8.212, 18.467], [2.665, 5.26, 17.899], [3.153, 2.652, 23.369], [6.653, 2.652, 23.371], [8.139, 3.535, 16.467], [4.902, 6.601, 23.744], [9.17, 9.294, 14.666], [1.324, 0.508, 19.973], [3.713, 8.082, 18.602], [0.881, 4.969, 15.896], [8.65, 4.28, 18.281], [-0.351, 9.375, 21.987], [8.406, 3.796, 23.793], [3.153, 9.374, 21.984], [1.322, 5.489, 20.204], [5.277, 9.473, 16.176], [3.157, 6.652, 21.785], [4.906, 5.809, 20.117], [8.454, 10.714, 20.107], [6.647, 9.373, 21.986], [8.398, 10.487, 22.27], [6.651, 6.654, 21.785], [8.398, 1.352, 23.743], [8.516, 7.971, 19.84], [8.366, 9.425, 18.359], [4.901, 10.491, 22.273], [6.658, 4.124, 21.977], [1.402, 3.794, 23.786], [-0.471, 1.648, 19.643], [1.245, 10.498, 16.572], [3.018, 6.447, 19.617], [8.523, 5.433, 20.155], [-0.347, 6.655, 21.784], [4.906, 5.24, 22.262], [4.902, 1.356, 23.75], [-0.35, 7.898, 23.373], [6.694, 10.832, 18.147], [3.152, 7.898, 23.373], [1.939, 7.813, 16.61], [8.397, 9.042, 23.798], [1.506, 7.96, 19.737], [6.574, 1.546, 19.714], [2.32, 2.703, 18.512], [6.825, 6.588, 19.64], [-0.349, 2.651, 23.367], [1.401, 6.599, 23.74], [3.155, 4.123, 21.975], [1.401, 1.352, 23.74], [-0.351, 1.404, 21.784], [-0.068, 3.34, 18.749], [3.266, 1.388, 19.625], [6.648, 7.898, 23.374], [-0.245, 8.462, 17.973], [0.305, 6.806, 16.398], [1.401, 10.486, 22.268], [5.073, 9.512, 18.261], [1.82, 9.12, 18.052], [3.349, 10.634, 18.043], [4.917, 2.562, 19.416], [9.638, 0.723, 17.834], [0.76, 9.359, 13.702], [3.159, 1.404, 21.786], [1.401, 9.041, 23.796], [-0.263, 6.927, 19.702], [8.144, 9.351, 16.316], [6.649, 1.404, 21.787], [-0.347, 4.124, 21.973], [4.898, 9.045, 23.802], [1.405, 5.238, 22.262], [8.402, 6.601, 23.742], [4.904, 3.798, 23.788], [6.906, 5.327, 18.165], [2.982, 11.188, 15.357], [6.167, 10.409, 14.952], [-0.001, 3.554, 14.207], [2.996, 3.187, 15.984], [4.823, 10.863, 13.952], [10.313, 10.06, 7.837], [4.151, 3.102, 13.881], [4.951, 4.308, 17.621], [6.914, 1.51, 15.337], [9.874, 5.909, 17.958], [4.933, 10.532, 20.134], [1.905, 8.865, 11.373], [1.246, 1.076, 13.143], [8.119, 2.743, 19.521], [1.85, 3.779, 17.112], [7.297, 9.534, 13.836]]}, "run_times": ["melt and quench of 2 cells with the learned potential PET-MAD, 64 runs (161 atoms): 1,907 to 6,423 s each on 4 vCPUs (AMD EPYC, Intel Xeon).", "r²SCAN relaxation, 124 runs (161 atoms): 119 to 1,151 s each on 16 vCPUs (AMD EPYC, Intel Xeon).", "HSE06 single point, 4 runs (161 atoms): 482 to 932 s each on 16 vCPUs (AMD EPYC, Intel Xeon)."]}